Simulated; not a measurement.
{"formula": "LiPtH2F8", "space_group": "P-1", "property": "refractive index and optical absorption", "method": {"name": "r²SCAN+rVV10 by independent particles, moved to HSE06's gap, without excitons, local fields, phonons or spin–orbit coupling", "program": "dft", "known_error": "We have no test on magnets, and in our tests on 54 other crystals with direct gaps over 1.2 eV, it missed the refractive index measured below the gap by 3% on average."}, "notes": ["Spin–orbit coupling, which is left out, may change the gap and this spectrum.", "The onsets share the error of HSE06's gap. In our one test on a magnet of a 4d or 5d metal HSE06's gap was about 2 eV wider than the measured one, and in 44 magnetic insulators of 3d metals it missed by 0.7 eV on average.", "Coordinates of k are in the reciprocal axes of the conventional cell.", "The remaining notes are on the crystal's structure and ground state.", "Without a U, the gap in r²SCAN+rVV10 of a compound with moments on an open d shell can be several times too narrow.", "The magnetic orders were compared without spin–orbit coupling, which is strong on Pt, and can change which is lowest.", "r²SCAN+rVV10 can choose the wrong magnetic order, or give one to a crystal that really has none."], "caution": "Some of these results are doubtful; see the notes after them.", "structure": {"cell": {"a": 4.498, "b": 4.806, "c": 6.087, "alpha": 81.93, "beta": 89.05, "gamma": 89.45}, "sites": [["Li", "1a", 0, 0, 0], ["Pt", "1b", 0, 0, 0.5], ["H", "2i", 0.2541, 0.4924, 0.8543], ["F", "2i", 0.2277, 0.8187, 0.7484], ["F", "2i", 0.228, 0.8603, 0.2757], ["F", "2i", 0.2429, 0.317, 0.4787], ["F", "2i", 0.2597, 0.3221, 0.9544]], "relaxed_in": "r²SCAN+rVV10", "starting_structure": "a calculated one from the Alexandria database"}, "values": {"refractive_index_at_long_wavelengths": 1.78, "electronic_permittivity": 3.2, "refractive_index_at_589_nm": 1.03, "refractive_index_at_589_nm_by_polarisation": {"at 8° from b": 0.05, "at 11° from a": 1.39, "nearly perpendicular to the ab plane": 1.65}, "birefringence_at_long_wavelengths": 0.315, "birefringence_at_589_nm": 1.601, "abbe_number": null, "onset_of_direct_absorption_at_1_per_μm_eV": 1.88, "onset_above_band_gap_eV": 0.03, "onset_of_direct_absorption_at_10_per_μm_eV": 1.9, "direct_absorption_at_589_nm_per_μm": null, "efficiency_of_an_ideal_solar_cell_0.5_μm_thick_by_direct_absorption_percent": 12.2}, "ground_state": {"method": "r²SCAN+rVV10", "program": "dft", "energy_above_hull_meV_per_atom": 27, "magnetic_order": "ferromagnetic", "kind_of_order_is_decided_in_this_method": false}, "notes_on_the_results": {"notes": ["Every transition is moved up by 1.47 eV, which makes the least direct gap 1.88 eV, as in HSE06. The band gap in HSE06 is 1.85 eV, and without phonons nothing is absorbed between the two.", "The transition across r²SCAN+rVV10's least direct gap, at the zone-boundary point k = (0.5, 0, 0.5), is forbidden or nearly so: its Kane energy 2|p|²/m is under 0.01 eV. No transition at that point up to 3.0 eV higher has a mean Kane energy of 1 eV. But absorption is strong just above that gap, so the transition across the least direct gap doesn't describe the edge.", "The polarisations' onsets lie close together: their spread, from where one reaches 1 per μm to where all do, is 0.03 eV.", "Up to 9 eV, the mean ε₂, smoothed by 0.1 eV, has peaks of 4.0 at 2.0 eV, 3.2 at 3.8 eV, 0.27 at 5.8 eV and 5.3 at 8.6 eV.", "Light of 589 nm lies above the direct gap, so the index there is the real part of a complex one, which we haven't tested and which can change fast with the wavelength. The mean index doesn't rise from 656 nm to 486, where it is 2.97 and 1.57, so it has no Abbe number.", "The mean indices, the absorption, its onsets and the efficiency are from n and k averaged over the three principal polarisations, whose permittivities are the eigenvalues of the complex tensor. The electronic permittivity is the mean of those eigenvalues in the static limit, and so needn't be the mean index squared. At 589 nm the three polarisations have indices of 0.05, 1.39 and 1.65, and coefficients 4πk/λ of 32, 0.62 and 0.33 per μm. Where the polarisations differ much, a real film or powder can be far from their mean, depending on its grains' size and orientation. For the first polarisation, ε₁ is negative, and a flat face would reflect 94% of the light, so the coefficient says how fast light dies away inside the crystal, and not how much of a beam is absorbed. No mean absorption is given at that wavelength, since at least one polarisation both absorbs and has a negative ε₁, with a reflectance of over 90%, so its coefficient is no fair measure of its absorption. Strong transitions at lower photon energies push at least one polarisation's ε₁ near or below zero there. Local fields and those transitions' lifetimes would move and weaken that resonance, so the values at this wavelength are only rough.", "Sunlight (AM1.5G) offers 18.3 mA/cm² above the band gap of 1.85 eV, of which a film 500 nm thick on a mirror, with no reflection at its front, absorbs 8.6. With only the radiative loss of a perfect absorber with that gap, a film's efficiency would be 12.2%. That is as uncertain as the absorption near the edge.", "At photon energies where a polarisation has a negative ε₁ and an ε₂ under 0.05, it reflects light and hardly absorbs it, so its k counts as zero in the absorption, the onsets and the efficiency. That holds for a uniform film, and for these smeared lines, which have no far tails. Lines with tails could absorb much of that light, and so could a film of very fine grains, unless all three ε₁ are negative. Counting that k would raise the efficiency from 12.2 to 13.7%.", "The shift exceeds the gap that it corrects, so the strength of the absorption near the edge is uncertain. Where that absorption is strong, the index is uncertain too, even at long wavelengths. In a magnet one shift for all transitions is crude, and those within an ion's own shell, which colour many such crystals, are missing. Local fields would lower the index and the absorption most for light polarised perpendicular to its chains. If p, d or f levels of Pt form a band edge, spin–orbit coupling mixes them, which can brighten a weak or forbidden transition, though not one that parity forbids.", "The remaining notes are on the crystal's structure and ground state.", "The magnetic order is undecided, since the lowest states are too close to rank with confidence."]}, "run_times": {"this_property": ["HSE06 single point with band energies (12 atoms, 64 k-points, bands at 3 k-points, spin-polarised): 28 s on 16 vCPUs (Intel Xeon).", "r²SCAN+rVV10 single point with independent-particle optics (12 atoms, 320 k-points, 80-point k-mesh for the optics, 77 bands, k·p interpolation between the k-points, spin-polarised): 23 s on 16 vCPUs (Intel Xeon).", "r²SCAN+rVV10 single point with independent-particle optics (12 atoms, 320 k-points, 1 k-point for the optics, 20 empty bands, spin-polarised): 28 s on 16 vCPUs (Intel Xeon).", "Together these used 21 vCPU-minutes."]}}